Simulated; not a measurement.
{"formula": "Na2HfGeSe4", "space_group": "P2/m", "property": "relaxed structure and formation energy", "method": {"name": "r²SCAN", "program": "dft", "known_error": "On compounds other than oxides and halides in our tests, it missed measured formation enthalpies by 0.06 eV per atom and volumes by 1.6% on average. Its competing phases and elements may have used any of our builds. Put on one zero, their energies agreed within 0.13 meV per atom in nine of ten, but about one magnetic run in fifty ended in another state."}, "notes": ["A learned potential took the relaxation's first steps, and DFT finished it. No distortion of lower symmetry was looked for, except any that an order of spins or orbitals brings, so the crystal may be unstable against one.", "The values with spin–orbit coupling rest on a further run, with no atom moved. All the others leave it out.", "The hull is built from a list of measured and predicted phases of these elements, in the same method. Most of those were relaxed by a learned potential and then loosely by DFT, which in a few left the potential's cell as it was.", "In our tests the cohesive energies of 22 transition metals missed by 0.4 eV per atom on average, and a compound carries its elements' errors in proportion.", "A label such as Na1 counts that element's sites, in the structure's order.", "The formation energy is relative to bcc Na, hcp Hf, diamond Ge and trigonal Se.", "Our list of phases has no other structure of this formula, so none was compared."], "caution": "Some of these results are doubtful; see the notes after them.", "structure": {"cell": {"a": 6.963, "b": 3.947, "c": 7.165, "beta": 107.78}, "sites": [["Na", "1a", 0, 0, 0], ["Na", "1e", 0.5, 0.5, 0], ["Hf", "1f", 0, 0.5, 0.5], ["Ge", "1g", 0.5, 0, 0.5], ["Se", "2m", 0.2304, 0, 0.7174], ["Se", "2n", 0.246, 0.5, 0.28]], "relaxed_in": "r²SCAN", "before_relaxation": {"source": "a calculated one from the Alexandria database", "space_group": "P2/m", "cell": {"a": 7.011, "b": 3.965, "c": 7.235, "beta": 107.62}, "sites": [["Na", "1a", 0, 0, 0], ["Na", "1e", 0.5, 0.5, 0], ["Hf", "1f", 0, 0.5, 0.5], ["Ge", "1g", 0.5, 0, 0.5], ["Se", "2m", 0.2293, 0, 0.7158], ["Se", "2n", 0.2461, 0.5, 0.2813]]}}, "values": {"formation_energy_eV_per_atom": -1.174, "energy_above_hull_meV_per_atom": 43, "cohesive_energy_eV_per_atom": 3.99, "band_gap_eV": 0.56, "gap_is_direct": false, "least_direct_gap_eV": 0.68, "density_g_per_cm3": 5.43, "volume_Å3_per_atom": 23.44, "magnetic_order": "none", "formation_energy_with_spin_orbit_eV_per_atom": -1.172, "band_gap_with_spin_orbit_eV": 0.55, "least_direct_gap_with_spin_orbit_eV": 0.67, "dimensions_of_bonding": 3, "is_polar": false, "nearest_neighbours_Å": {"Hf–Se": 2.66, "Ge–Se": 2.78, "Na–Se": 2.94}, "neighbours": {"Na1": "6 Se (2 at 2.94 and 4 at 2.96 Å) [NaSe₆ octahedron, angles 82 to 98°]", "Na2": "6 Se (4 at 3.03 and 2 at 3.05 Å) [NaSe₆ octahedron, angles 81 to 99°]", "Hf": "6 Se (2 at 2.66 and 4 at 2.71 Å) [HfSe₆ octahedron, angles 87 to 93°]", "Ge": "6 Se (2 at 2.78 and 4 at 2.79 Å) [GeSe₆ octahedron, angles 84 to 96°]", "Se1": "2 Hf at 2.71 Å, 1 Ge at 2.78 Å and 3 Na (1 at 2.94 and 2 at 3.03 Å)", "Se2": "1 Hf at 2.66 Å, 2 Ge at 2.79 Å and 3 Na (2 at 2.96 and 1 at 3.05 Å)"}, "shortest_distances_of_other_pairs_Å": {"Na–Na": 3.95, "Hf–Hf": 3.95, "Ge–Ge": 3.95}, "lowest_mixture_of_other_formulas": [{"formula": "Na2HfSe3", "space_group": "C2/m", "share_of_atoms": 0.5, "formation_energy_eV_per_atom": -1.535, "structure_is_by_analogy": true}, {"formula": "NaGeSe2", "space_group": "P-1", "share_of_atoms": 0.333, "formation_energy_eV_per_atom": -0.766, "structure_is_by_analogy": true}, {"formula": "HfSe2", "space_group": "P-3m1", "share_of_atoms": 0.125, "formation_energy_eV_per_atom": -1.554, "structure_is_from": "the Materials Project"}, {"formula": "Ge", "share_of_atoms": 0.042}], "energy_above_that_mixture_meV_per_atom": 43}, "notes_on_the_results": {"notes": ["With a gap as narrow as this crystal's, r²SCAN can put the wrong valley lowest, as it does in Ge.", "Through its 6 Se, Na1 shares edges with 6 Na, 4 Hf and 2 Ge, and corners with 6 Ge. Through its 6 Se, Na2 shares edges with 6 Na, 2 Hf and 4 Ge, and corners with 6 Hf. Through its 6 Se, Hf shares edges with 6 Na, 2 Hf and 4 Ge, and corners with 6 Na. Through its 6 Se, Ge shares edges with 6 Na, 4 Hf and 2 Ge, and corners with 6 Na.", "No moments survive from a start with parallel spins.", "The band gap is indirect, from the zone-boundary point k = (0.5, 0, 0) to Γ. The least direct gap lies at the zone-boundary point k = (0.5, 0, −0.5). Here k is in the reciprocal axes of the conventional cell.", "At its size, the gap in r²SCAN is typically 20 to 40% too narrow, by our tests, and can be under half the real one."]}, "run_times": {"relaxation_and_ground_state": ["The learned potential PET-MAD, first guess at the structure, which DFT may not use (8 atoms): 14 s on 4 vCPUs (Intel Xeon).", "r²SCAN single point, 4 runs (8 atoms): from 6 s (60 k-points) to 19 s (240 k-points) on 4 vCPUs, summing to 49 s.", "r²SCAN relaxation (8 atoms, 96 k-points, 5 steps): 14 s on 16 vCPUs (Intel Xeon).", "r²SCAN single point with band energies (8 atoms, 120 k-points, bands at 217 k-points): 8 s on 16 vCPUs (AMD EPYC).", "r²SCAN single point with band energies, 3 runs (8 atoms, 120 k-points): from 11 s (bands at 11 k-points) to 15 s (bands at 38 k-points) on 4 vCPUs (Intel Xeon), summing to 38 s.", "r²SCAN+SOC single point with band energies (8 atoms, 60 k-points, bands at 11 k-points): 7 s on 16 vCPUs (AMD EPYC).", "Together these used 14 vCPU-minutes."]}}